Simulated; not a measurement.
{"formula": "Pd2V2O7", "space_group": "C2/c", "property": "Bader charges", "method": {"name": "r²SCAN, with Bader's analysis of the density", "program": "our DFT code", "known_error": "In our tests on over 100 crystals, our DFT code's and VASP's mean charges of an element differed by 0.01 e in the median, and by about 0.3 e at most, in perchlorates, where our DFT code's match a calculation with all the electrons."}, "notes": ["Sites are numbered by element in the order of the structure's list, and are given only where an element's atoms differ by 0.05 e or more.", "A Bader charge is not an oxidation state: in a salt it's usually smaller, and in an alloy it also counts how the atoms share the space.", "Our own script averages the atoms' charges, and gives any maximum of the density on a bond between two like atoms of a non-metal or metalloid to those atoms.", "The remaining notes are on the crystal's structure and ground state.", "In our tests on compounds of Rh, Ir, Pd, Pt or Au with oxygen or a halogen, the gap in r²SCAN was typically 30 to 50% narrower than HSE06's, which may itself be too wide."], "values": {"mean_charges_e": {"Pd": 1.08, "V": 2.26, "O": -0.95}, "charges_of_unlike_sites_e": {"O1": -1.06, "O2": -0.91, "O3": -0.91, "O4": -0.98}, "mean_basin_volumes_Å3": {"Pd": 19.7, "V": 7.8, "O": 15.9}}, "structure": {"cell": {"a": 8.408, "b": 8.112, "c": 10.348, "beta": 97.89}, "sites": [["Pd", "8f", 0.2102, 0.0666, 0.4925], ["V", "8f", 0.1924, 0.2718, 0.7811], ["O", "4e", 0, 0.6335, 0.25], ["O", "8f", 0.1693, 0.0888, 0.8487], ["O", "8f", 0.1855, 0.1063, 0.1206], ["O", "8f", 0.2362, 0.2572, 0.3712]], "relaxed_in": "r²SCAN", "starting_structure": "a calculated one from the Alexandria database"}, "ground_state": {"method": "r²SCAN", "program": "our DFT code", "energy_above_hull_meV_per_atom": 51, "magnetic_order": "none"}, "notes_on_the_results": {"notes": ["The basins leave out 5% of the cell, where the density is under 0.001 electrons per bohr³."]}, "run_times": {"this_property": ["Our DFT code, r²SCAN single point with Bader charges (22 atoms, 120 k-points): 16 s on 16 vCPUs (AMD EPYC)."]}}